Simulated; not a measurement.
{"material": "amorphous Ge₁₃Te₅₂S₃₅", "nominal_atomic_percent": {"Ge": 13.0, "S": 35.0, "Te": 52.0}, "how_its_cells_were_made": "A learned potential (a NEP) cooled 6 melts of about 100 atoms (starting temperature 1200 K) at 0.7 K/ps, under 0.3 GPa, and another, PET-MAD, annealed them. VASP, in r²SCAN+rVV10 without spin, then relaxed each glass's atoms and volume at 0 K. The melts were cooled under a load, which was chosen to bring six trial glasses near their measured densities. So fast a quench leaves more disorder than a real glass has, and the composition may really crystallise or unmix.", "cells": 6, "density": {"method": "The volume that VASP's r²SCAN+rVV10 gave after the learned potential's quench.", "known_error": "It was about 4% under the measured density in 32 chalcogenide glasses and films.", "g_per_cm3": 4.52}, "thermal_conductivity": {"method": "Calculated by the harmonic theory of Allen and Feldman, in r²SCAN+rVV10 without spin, by our plane-wave PAW DFT code. That relaxed each cell's atoms again at its volume, to 0.003 eV/Å, and found its force constants by perturbation theory, at 300 eV and Γ. They were interpolated to 4×4×4 wavevectors, with the long-ranged forces of the Born charges. Those forces are left out in cells 1, 5 and 6, where the filled and empty levels at that k-point, which may be a defect's, lie within 0.5 eV, and the levels there are smeared by 0.05 eV. A mode's diffusivity sums its couplings to the others by the heat flux, and we gave that sum's delta function a Gaussian's standard deviation of 0.37 to 0.4 meV, which is four spacings of the lower half of the modes. The modes have Bose–Einstein statistics, and the structure is frozen at every temperature. Anharmonicity, the long free paths of sound waves, any electrons' heat and a film's interfaces are left out.", "known_error": "It usually reads low, and it failed its check on changes. For about 35 chalcogenide glasses and films at room temperature, it gave a median of about 0.75 of the measured value, and 0.6 to 1.15 for eight in ten. Most bulk selenides read about 0.7, as did Ge₂Sb₂Te₅, the best-measured film, while one laboratory's films and two Te-rich glasses mostly read high. It followed the changes among bulk Ge–Ga–Se glasses, but among like tellurides it did worse than assuming none. Other temperatures are unchecked, and many such glasses soften or crystallise below 600 K.", "numerical_tests": "In tests on about ten chalcogenide cells, another k-point moved the value at 300 K by up to 4%, and the recommended 500 eV by about 1% at most. Leaving out the Born charges' forces lowered it by 2 to 6%. VASP's force constants, with our own sum, gave 7% more in one cell. Twice the atoms moved GeSe₂'s by −1 ± 3%.", "cautions": ["Some of these results are doubtful; see the notes after them."], "at_300_k_w_per_m_k": 0.133, "its_standard_error_over_the_cells": 0.003, "by_cell_at_300_k_w_per_m_k": {"1": 0.142, "2": 0.131, "3": 0.142, "4": 0.125, "5": 0.125, "6": 0.13}, "thermal_diffusivity_at_300_k_mm2_per_s": 0.109, "by_temperature_w_per_m_k": {"100 K": 0.121, "150 K": 0.128, "200 K": 0.13, "250 K": 0.132, "300 K": 0.133, "400 K": 0.133, "500 K": 0.134, "600 K": 0.134}, "notes_on_the_results": {"cautions": ["In cells 1, 3, 5 and 6, some interpolated modes away from Γ are imaginary, and are left out."]}}, "minimum_thermal_conductivity": {"method": "Cahill and Pohl's formula, for comparison, with the speeds of sound from Voigt's averages of VASP's r²SCAN+rVV10 elastic constants. For those a learned potential proposed how the ions follow a strain.", "known_error": "It reads high. For about 35 chalcogenides, the value at 300 K was a median 1.3 times the measured one, and 1.1 to 2.1 for eight in ten. Such cells' Young's moduli average about 14% under the measured ones, so the speeds are probably a little low.", "longitudinal_and_transverse_speeds_km_per_s": [2.32, 1.25], "at_300_k_w_per_m_k": 0.26, "at_high_temperature_w_per_m_k": 0.27}, "thermodynamics": {"method": "Our harmonic sums over the same r²SCAN+rVV10 modes of our DFT code, at constant volume.", "known_error": "They weren't checked against measurements. They leave out anharmonicity, expansion, the glass transition and the configurational entropy.", "heat_capacity_j_per_g_k": {"100 K": 0.197, "150 K": 0.231, "200 K": 0.25, "250 K": 0.261, "300 K": 0.268, "400 K": 0.276, "500 K": 0.279, "600 K": 0.281}, "vibrational_entropy_at_300_k_j_per_k_and_mole_of_atoms": 42.1, "zero_point_energy_mev_per_atom": 28.3}, "vibrations": {"method": "Our sums over the same harmonic r²SCAN+rVV10 modes and Allen–Feldman diffusivities of our DFT code, with the cells pooled. A participation ratio is 1 where all atoms share a mode's energy equally.", "known_error": "They weren't checked against measurements. In four cells of various glasses, VASP's wavenumbers agreed within about 5 cm⁻¹ (root mean square). So small a cell describes the lowest band poorly, and overstates a localised mode's participation ratio.", "columns": ["per cent of the modes", "their mean diffusivity in mm²/s", "per cent of the conductivity at 300 K", "their mean participation ratio at Γ", "per cent of the infrared intensity at Γ, by the Born charges of cells 2, 3 and 4"], "by_wavenumber_per_cm": {"0 to 50": [19.5, 0.273, 52.1, 0.36, 4.3], "50 to 100": [25.1, 0.131, 31.7, 0.34, 9.0], "100 to 150": [16.8, 0.058, 9.3, 0.22, 12.2], "150 to 200": [14.4, 0.032, 4.2, 0.15, 9.5], "200 to 250": [2.9, 0.02, 0.5, 0.06, 3.9], "250 to 300": [2.3, 0.005, 0.1, 0.02, 6.4], "300 to 350": [6.5, 0.01, 0.5, 0.05, 16.3], "350 to 400": [8.3, 0.019, 1.2, 0.11, 28.0], "400 to 450": [3.7, 0.014, 0.4, 0.08, 10.0], "450 to 500": [0.3, 0.0, 0.0, 0.02, 0.3], "500 to 550": [0.1, 0.0, 0.0, 0.02, 0.1]}}, "dielectric_response": {"method": "Perturbation theory in r²SCAN+rVV10 by our DFT code, on one shifted k-point, with the ions' part from the harmonic modes at Γ. One soft mode can dominate that part in a cell, so these are medians over cells 2, 3 and 4.", "known_error": "These weren't checked against measurements, and defect levels in a quenched cell's gap can inflate them. In 99 chalcogenide cells the electronic constant was a median 6% above that of a method in VASP, and the static one 9%. In cells 2, 3 and 4, the program warned that the k-points may be too few for this response.", "electronic_dielectric_constant": 10.4, "static_dielectric_constant": 23.1, "mean_born_charges_e": {"Ge": 2.8, "S": -1.56, "Te": 0.36}}, "run_times": ["r²SCAN+rVV10 relaxation, perturbation theory and Allen–Feldman sums in our DFT code, 3 runs (100 atoms): 818 to 898 s each on 16 vCPUs (AMD EPYC).", "r²SCAN+rVV10 relaxation, perturbation theory with a field and Allen–Feldman sums in our DFT code, 3 runs (100 atoms): 871 to 1,023 s each on 16 vCPUs (AMD EPYC)."]}